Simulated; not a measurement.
{"film": "amorphous Ga–Zn oxide (Ga:Zn = 2:1)", "defect": "one N in place of an O", "series": "N atoms in place of O in amorphous Ga–Zn oxide (Ga:Zn = 2:1), from site to site", "method": "Plane-wave PAW DFT in our DFT code, at the one k-point (¼, ¼, ¼) and at the film's own fixed lattice. r²SCAN found the structures, with the middle of a smooth cutoff at 330 eV in the searches and then at 540 eV. HSE06, DD-PBE0 and HISS are single points at those structures, at 510 eV. DD-PBE0 has 1/ε∞ = 0.313 of exact exchange, by the film's calculated ε∞, and HISS is a double range-separated hybrid. An even number of electrons was relaxed without spin, and then tested for a lower magnetic state in r²SCAN, but not in the hybrids. \"HSE06, relaxed\" is no single point, but has each structure converged again in HSE06. At each charge DFT relaxed starting structures about the site. Where a first round of those gave a form of the wanted sort, with an even number of electrons, a learned potential proposed more. The lowest form of that sort was taken, which needn't be the lowest in the cell. Where hops were searched, it then settled, step by step, into any lower minimum that it reaches with its charge kept, either over less than 0.2 eV or, if that minimum is no hop away, by a way no higher than its lowest hop. The film wasn't annealed about it. At −1 it's the ion N³⁻ at the chosen O's site, or within 2.5 Å of it. At 0 that N has one hole, and at +1 it's bonded to a neighbouring O, wherever the two then lie. A lone N with two holes, or one that is bonded to several O, wasn't searched. A single hole counts as trapped if two atoms have at least 0.45 of its spin in r²SCAN, by Hirshfeld's moments. r²SCAN tends to spread a hole, and to distort the film too little about it. It may find none where a hybrid would, and the hybrids' single points may bind one too weakly. That, or a missed form, would make the correlation energy U too low. A formation energy has the Fermi level at the same method's conduction edge, counts N from ½N₂ and O from ½O₂ at rest, and has Kumagai and Oba's correction for a charge's images. A level (q/q′) is the Fermi level at which those charges' lowest forms tie. Unless they say otherwise, levels are counted from the same method's conduction edge in the perfect cell, with its atoms at rest, so a positive one is in the band. The valence edge is that cell's highest filled level, and a level under it means that the holes would rather be in the band. Two charges' forms may lie at different places, and what is calculated from both then includes the energy of that move. The edges are from a 2×2×2 mesh through Γ. Electrons that spread over more than a quarter of the atoms are the band's, and give no value. Atoms' charges and spins, lengths and harmonic wavenumbers are r²SCAN's, the last with all but the defect's own atoms held. A free energy adds the ideal gases, those atoms' modes and an O₂'s spin states, less the chosen O's three modes for each O of the film that those atoms include or replace, and no other change in the film's vibrations or edges. To see whether the glass itself had relaxed, each of r²SCAN's forms was undone and relaxed, which can miss a gain. A form one hop away wasn't, and may include one. It's the end of a hop that was recorded, and others may end lower. In, Ga and Zn count as bonded to O, F or N within 2.65, 2.35 and 2.5 Å, and to Cl within 0.35 more. Two anions are bonded within 2.1 Å, or 2.3 with Cl. A metal's count of O leaves out an added O₂. Its bond to O is broken or made if it passes that length by 0.15 Å on both sides. Coordinates are in Å from the middle of the defect's anions, or from the O that has most of a lone hole, as are a form's distances to the chosen site and to other forms. The film's change leaves out any atom that is added or taken out, with its bonds.", "film's_making": "The film is modelled by 8 cubic, periodic and stoichiometric cells of 168 atoms, with no surface and no hydrogen of their own. A learned potential cooled each from a melt, at 10 K/ps from 1,900 to 700 K, at no pressure. r²SCAN relaxed the cells to zero pressure, though a cube keeps a shear stress of about 1 GPa, and aged them: it put a vacancy (neutral, and +2) or a proton at each O, or a hydride beside each metal atom, relaxed, undid that and relaxed again, and kept any form that was over 0.04 eV lower with no O–O or metal–metal bond. A wider search can still find lower ones. A sputtered or ALD film isn't made so, and its structure may differ.", "known_errors": "At 30 sites of ten such defects in three compositions, r²SCAN's search was repeated with up to twice the starts and other random shakes. Of their 55 forms, 51 kept their energy within 0.05 eV. The other four differed by 0.3 to 0.5 eV (20 to 35% of r²SCAN's mean gap), two each way, so a search can miss a lower form. In cells four times as large, relaxed again in r²SCAN at the lower cutoff and with no new search, 55 formation energies moved by 0.13 eV, and 39 levels by 0.12 (root mean squares; both about 9% of that gap). Those of charged added O, of two holes and of two trapped electrons moved by up to 0.5. At the same structures, 16 r²SCAN levels differed in VASP by 0.04 eV, and 47 formation energies by 0.08 (root mean squares; 3 and 6% of that gap). From each method's conduction edge, 27 two-electron levels of added O, and of N, F or Cl in an O's place, lay on average 0.60 eV higher in r²SCAN than in the RPA with G₀W₀'s edge, and 0.42 higher in HSE06 (20 and 14% of G₀W₀'s gap). DD-PBE0's and HISS's differed from the RPA's by 2 and 4% of it (root mean squares).", "lab_check": "No energy or level of this defect in an amorphous film was compared with a measurement, so those and their trends with composition are unchecked. In crystals, the enthalpies of making Zn₃N₂, GaN and InN from their metals' oxides and N₂, with O₂ given off, were compared with measured ones, at 298 K and with r²SCAN's harmonic modes. HSE06's were 8% too low (0.39 eV for each N; a root mean square), which misses our bar of 0.2 eV, DD-PBE0's 8%, r²SCAN's 6% and HISS's 3%. HSE06's changes between metals were off by 22% of the measured changes, within our bar of 50%. In crystalline ZnO, the (0/−1) level's depth under the conduction edge was compared with a measured optical threshold. HSE06's was 45% too shallow (0.95 eV), which misses our bar of 0.3 eV, r²SCAN's 72%, DD-PBE0's 30% and HISS's 27%, though a threshold can overstate a level's depth. There HSE06 puts most of the neutral form's hole on N, as is observed. The level's change between oxides is unchecked. HSE06's gap of amorphous InGaZnO₄ is 21% under measured ones, and DD-PBE0's and HISS's are 8 to 9% over.", "cell": {"atoms": "Ga48 Zn24 O96", "side_Å": 12.84, "film's_density_g/cm³": 5.08}, "site": "cell 6, site 79 (Ga3), an O that was chosen at random, apart from its cell's others", "that_O_in_the_perfect_film": {"its_metals_(and_how_many_O_each_has)": "Ga at 1.87 Å (4 O), Ga at 1.90 Å (4 O), Ga at 1.94 Å (4 O)", "Bader_charge_e": -1.31, "electron's_potential_energy_over_the_mean_at_O_eV": -0.77, "atoms_within_3.5_Å_of_it_xyz": "O 0.00 0.00 0.00; Ga 0.23 1.78 -0.54; Ga 1.59 -0.95 -0.40; Ga -0.93 -0.46 1.63; O 0.58 -0.93 2.51; O 1.97 1.70 -1.07; O 2.80 -0.63 0.95; O 0.13 2.91 0.94; O -2.26 -1.66 1.26; O -3.05 0.58 -0.57; O -1.61 -2.00 -1.86; O -0.95 2.48 -1.72; O -1.59 1.03 2.61; O 2.35 -0.71 -2.15; Zn -2.96 -1.44 -0.59; O 1.74 -2.75 -0.81; Ga 1.88 0.38 2.91"}, "cell's_gap_eV": {"r²SCAN": 2.04, "HSE06": 3.28, "DD-PBE0": 4.63, "HISS": 4.24, "HSE06, relaxed": 3.31}, "calculated_static_permittivity_in_the_correction": 10.4, "charges": [{"charge": "+1", "starting_structures": "33, of which 1 shared their charge with a band, or had no bond to hold it", "it_is": "N bonded to an O", "bonds": ["O–N at 1.523 Å"], "its_anions": [{"atom": "O", "its_metals_(and_how_many_O_each_has)": "Ga at 1.88 Å (4 O), Ga at 2.12 Å (4 O)", "Bader_charge_e": -0.88}, {"atom": "N", "its_metals_(and_how_many_O_each_has)": "Ga at 1.92 Å (4 O), Ga at 1.93 Å (3 O), Ga at 1.96 Å (3 O)", "Bader_charge_e": -0.95}], "from_the_chosen_site_Å": 1.21, "film's_change": {"furthest_move": "O by 0.90 Å", "move_over_0.5_Å": "3 O and 1 Ga", "bonds_broken": "2 Zn–O", "bonds_made": "1 Ga–O"}, "atoms_within_3.5_Å_xyz": "O 0.16 -0.10 0.74; N -0.16 0.10 -0.74; Ga -1.87 0.04 0.15; Ga 1.23 -0.93 -1.59; Ga 1.41 0.83 1.80; Ga 0.05 1.87 -1.57; O 2.59 -0.67 -0.41; O -2.11 1.32 1.50; O -0.32 3.11 -0.22; O -2.75 -1.53 0.15; O 1.80 1.85 -2.05; O 2.18 -0.83 2.53; O 0.38 2.00 2.79; O -3.08 0.80 -1.34", "its_own_atoms'_wavenumbers_cm⁻¹": [850, 681, 559, 403, 340, 251], "formation_energy_eV": {"r²SCAN": 6.16, "HSE06": 6.38, "DD-PBE0": 7.01, "HISS": 7.02, "HSE06, relaxed": 6.38}, "of_which_the_images'_correction_in_r²SCAN_eV": 0.11, "to_add_for_a_free_energy_eV": {"against": "1 bar of N₂ and 0.2 bar of O₂"}}, {"charge": "0", "starting_structures": "7, of which 1 shared their charge with a band, or had no bond to hold it", "its_anions": [{"atom": "N", "its_metals_(and_how_many_O_each_has)": "Ga at 1.92 Å (3 O), Ga at 1.93 Å (3 O), Ga at 1.95 Å (3 O)", "Bader_charge_e": -1.17, "spin": 0.76}], "atoms_with_at_least_0.1_of_the_hole's_spin": [{"atom": "N", "its_metals_(and_how_many_O_each_has)": "Ga at 1.92 Å (3 O), Ga at 1.93 Å (3 O), Ga at 1.95 Å (3 O)", "Bader_charge_e": -1.17, "spin": 0.76, "is_the_defect's_own_atom": true}], "from_the_chosen_site_Å": 0.05, "film's_change": {"furthest_move": "O by 0.09 Å"}, "atoms_within_3.5_Å_xyz": "N 0.00 0.00 0.00; Ga 0.24 1.82 -0.57; Ga 1.59 -0.98 -0.46; Ga -0.97 -0.44 1.64; O 0.59 -0.85 2.51; O 1.98 1.77 -1.11; O 2.82 -0.64 0.87; O -2.29 -1.64 1.27; O 0.14 2.95 0.92; O -1.58 -1.94 -1.85; O -3.03 0.62 -0.59; O -0.93 2.54 -1.76; O -1.60 1.07 2.63; O 2.38 -0.68 -2.20; Zn -2.96 -1.40 -0.60; O 1.78 -2.76 -0.90", "formation_energy_eV": {"r²SCAN": 4.24, "HSE06": 4.35, "DD-PBE0": 4.36, "HISS": 4.41, "HSE06, relaxed": 4.34}}, {"charge": "−1", "starting_structures": "24", "it_is": "a nitride ion", "its_anions": [{"atom": "N", "its_metals_(and_how_many_O_each_has)": "Ga at 1.84 Å (3 O), Ga at 1.86 Å (3 O), Ga at 1.87 Å (3 O)", "Bader_charge_e": -1.61}], "from_the_chosen_site_Å": 0.11, "film's_change": {"furthest_move": "O by 0.15 Å"}, "atoms_within_3.5_Å_xyz": "N 0.00 0.00 0.00; Ga 0.28 1.76 -0.47; Ga 1.58 -0.92 -0.32; Ga -0.82 -0.42 1.63; O 0.63 -0.91 2.67; O 2.01 1.87 -1.08; O -2.20 -1.62 1.36; O 2.85 -0.58 1.03; O -1.58 -1.99 -1.83; O 0.20 2.99 0.98; O -3.07 0.63 -0.55; O -0.89 2.58 -1.64; Zn -2.83 -1.38 -0.50; O -1.51 1.05 2.72; O 2.47 -0.64 -2.06; O 1.89 -2.71 -0.74", "its_own_atoms'_wavenumbers_cm⁻¹": [768, 692, 339], "highest_filled_Kohn–Sham_level,_where_it's_over_the_valence_edge_and_lies_at_the_defect,_from_the_conduction_edge_eV": {"r²SCAN": -1.17, "HSE06": -2.16, "DD-PBE0": -3.43, "HISS": -2.99, "HSE06, relaxed": -2.18}, "formation_energy_eV": {"r²SCAN": 3.09, "HSE06": 2.81, "DD-PBE0": 2.28, "HISS": 2.55, "HSE06, relaxed": 2.78}, "of_which_the_images'_correction_in_r²SCAN_eV": 0.15, "to_add_for_a_free_energy_eV": {"against": "1 bar of N₂ and 0.2 bar of O₂", "100 °C": -0.05}}], "between_the_charges'_forms_in_r²SCAN_Å": {"+1 and 0": 1.2, "+1 and −1": 1.3, "0 and −1": 0.1}, "levels_from_the_conduction_edge_eV": {"(+1/−1)": {"r²SCAN": -1.53, "HSE06": -1.79, "DD-PBE0": -2.36, "HISS": -2.23, "HSE06, relaxed": -1.8}, "(+1/0)": {"r²SCAN": -1.92, "HSE06": -2.03, "DD-PBE0": -2.65, "HISS": -2.6, "HSE06, relaxed": -2.04}, "(0/−1)": {"r²SCAN": -1.15, "HSE06": -1.54, "DD-PBE0": -2.08, "HISS": -1.86, "HSE06, relaxed": -1.56}}, "those_levels_over_the_valence_edge_eV": {"(+1/−1)": {"r²SCAN": 0.5, "HSE06": 1.49, "DD-PBE0": 2.27, "HISS": 2.01, "HSE06, relaxed": 1.51}, "(+1/0)": {"r²SCAN": 0.12, "HSE06": 1.25, "DD-PBE0": 1.98, "HISS": 1.64, "HSE06, relaxed": 1.27}, "(0/−1)": {"r²SCAN": 0.89, "HSE06": 1.73, "DD-PBE0": 2.55, "HISS": 2.38, "HSE06, relaxed": 1.74}}, "correlation_energy_U,_the_second_electron's_level_less_the_first's_eV": {"r²SCAN": 0.77, "HSE06": 0.49, "DD-PBE0": 0.57, "HISS": 0.74, "HSE06, relaxed": 0.47}, "stablest_of_these_charges_at_the_conduction_edge,_before_any_hop": {"r²SCAN": "−1", "HSE06": "−1", "DD-PBE0": "−1", "HISS": "−1", "HSE06, relaxed": "−1"}, "those_methods_agree_on_it": true, "formation_energy_of_this_site's_bare_vacancy,_before_any_settling_elsewhere,_by_charge_eV": {"+2": {"r²SCAN": 5.1, "HSE06": 5.56, "DD-PBE0": 6.81, "HISS": 6.8, "HSE06, relaxed": 5.59}, "0": {"r²SCAN": 4.32, "HSE06": 4.23, "DD-PBE0": 4.4, "HISS": 4.76, "HSE06, relaxed": 4.23}}, "energy_of_filling_it_from_½N₂,_with_electrons_at_the_conduction_edge_eV": {"from charge 0 to −1": {"r²SCAN": -1.23, "HSE06": -1.43, "DD-PBE0": -2.12, "HISS": -2.21, "HSE06, relaxed": -1.45}, "from charge +2 to −1": {"r²SCAN": -2.01, "HSE06": -2.75, "DD-PBE0": -4.53, "HISS": -4.25, "HSE06, relaxed": -2.81}}, "note_on_the_runs": "A run of rough relaxations has up to four, with the time of all and the steps of the longest.", "run_times": ["rough r²SCAN relaxations of a search, in our DFT code, 33 runs (168 atoms): 83 to 1,628 s each on 4 vCPUs (AMD EPYC, Intel Xeon).", "relaxations with a learned potential, and not DFT, 2 runs (168 atoms): 3 to 6 s each on one shared H100.", "r²SCAN relaxation and single point, in our DFT code, 4 runs (168 atoms): 210 to 351 s each on 8 vCPUs (AMD EPYC).", "single points in HSE06, DD-PBE0, HISS, with the search for lower states, in our DFT code, 4 runs (168 atoms): 38 to 81 s each on one H100.", "HSE06 relaxation and single point, in our DFT code, 4 runs (168 atoms): 20 to 38 s each on one H100.", "r²SCAN force constants by finite differences, in our DFT code, 3 runs (168 atoms): 172 to 512 s each on 8 vCPUs (AMD EPYC).", "the molecule N₂ in each method, with its modes, in our DFT code (2 atoms): 212 s on 8 vCPUs (Intel Xeon).", "the molecule O₂ in each method, in our DFT code (2 atoms): 43 s on one H200.", "single points in r²SCAN, HSE06, DD-PBE0, HISS, with the search for lower states, in our DFT code (168 atoms): 120 s on one H100.", "single points in HSE06, with the search for lower states, in our DFT code (168 atoms): 36 s on one H100."]}